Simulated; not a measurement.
{"formula": "CuSiF6·4H2O", "space_group": "P2_1/c", "property": "electric field gradients and quadrupole couplings", "method": {"name": "r²SCAN+U+rVV10 (U = 3 eV on Cu)", "program": "dft", "known_error": "In our tests on 74 crystals, none a known magnet or with a U, 83 quadrupole couplings lay typically 10% from the measured ones, but small ones can be far off, and in four salts with nearly degenerate d orbitals Fe's Mössbauer splittings were mostly 1.6 to 3 times too large."}, "notes": ["The gradients are for atoms at rest. Vzz is the tensor's principal value of largest size. A coupling is the size of eQVzz/h, for the isotope's tabulated quadrupole moment Q (Stone, IAEA, INDC(NDS)-0833, 2021). A site's number counts its element's sites in the structure's order.", "The gradients are those of the magnetic state, whose order, uneven filling of the orbitals or slight distortion can give a site a gradient or an asymmetry that the structure's symmetry forbids. Where it makes a site's atoms differ, the largest is given. An NQR line leaves out the hyperfine field of that order, which would split it.", "Our tests had no ²H. Where water or a CH₃, NH₃ or NH₄ group turns, a measured coupling is an average, and can be far smaller.", "The remaining notes are on the crystal's structure and ground state.", "In our tests on five chlorides and bromides, the gap in r²SCAN with a U was up to 1.5 eV too narrow. We have tested no fluoride, whose gap may be several eV too narrow.", "r²SCAN+U+rVV10 can choose the wrong magnetic order, or give one to a crystal that really has none."], "caution": "The crystal's structure or ground state is in some doubt; see the notes after the results.", "values": {"sites": {"Cu": {"Vzz_1e21_V_per_m2": -19.8, "asymmetry": 0.03, "Vzz_axis": "at 89° to its shortest bond (to O)", "isotope": "63Cu", "quadrupole_coupling_size_MHz": 105, "highest_NQR_line_MHz": 52.7}, "H1": {"Vzz_1e21_V_per_m2": 3.56, "asymmetry": 0.13, "isotope": "2H", "quadrupole_coupling_size_MHz": 0.246, "highest_NQR_line_MHz": 0.193}, "H2": {"Vzz_1e21_V_per_m2": 3.5, "asymmetry": 0.12, "isotope": "2H", "quadrupole_coupling_size_MHz": 0.242, "highest_NQR_line_MHz": 0.189}, "H3": {"Vzz_1e21_V_per_m2": 3.56, "asymmetry": 0.14, "isotope": "2H", "quadrupole_coupling_size_MHz": 0.246, "highest_NQR_line_MHz": 0.193}, "H4": {"Vzz_1e21_V_per_m2": 3.55, "asymmetry": 0.11, "isotope": "2H", "quadrupole_coupling_size_MHz": 0.245, "highest_NQR_line_MHz": 0.191}, "Si": {"Vzz_1e21_V_per_m2": -1.42, "asymmetry": 0.36}, "O1": {"Vzz_1e21_V_per_m2": -13.3, "asymmetry": 0.64, "isotope": "17O", "quadrupole_coupling_size_MHz": 8.24, "highest_NQR_line_MHz": 2.31}, "O2": {"Vzz_1e21_V_per_m2": -13.5, "asymmetry": 0.64, "isotope": "17O", "quadrupole_coupling_size_MHz": 8.39, "highest_NQR_line_MHz": 2.36}, "F1": {"Vzz_1e21_V_per_m2": 11.1, "asymmetry": 0.29}, "F2": {"Vzz_1e21_V_per_m2": 12.7, "asymmetry": 0.1}, "F3": {"Vzz_1e21_V_per_m2": 11.3, "asymmetry": 0.22}}}, "structure": {"cell": {"a": 5.165, "b": 9.455, "c": 7.144, "beta": 106.01}, "sites": [["Cu", "2a", 0, 0, 0], ["H", "4e", 0.2477, 0.1223, 0.7836], ["H", "4e", 0.2183, 0.6432, 0.2846], ["H", "4e", 0.2169, 0.7329, 0.466], ["H", "4e", 0.2441, 0.2227, 0.956], ["Si", "2d", 0.5, 0, 0.5], ["O", "4e", 0.1102, 0.6644, 0.374], ["O", "4e", 0.259, 0.1234, 0.9224], ["F", "4e", 0.2469, 0.1024, 0.5375], ["F", "4e", 0.2959, 0.5609, 0.7914], ["F", "4e", 0.4031, 0.6368, 0.1219]], "relaxed_in": "r²SCAN+U+rVV10 (U = 3 eV on Cu)", "starting_structure": "a measured one from the Crystallography Open Database"}, "ground_state": {"method": "r²SCAN+U+rVV10", "program": "dft", "energy_above_hull_meV_per_atom": 0, "magnetic_order": "ferromagnetic", "kind_of_order_is_decided_in_this_method": false}, "notes_on_the_results": {"notes": ["Among the atoms of Cu, Vzz lies along 2 different directions.", "By Löwdin's projections, Cu's d orbitals hold 9.21 electrons, and dxy + dx²−y² − (dxz + dyz)/2 − dz² is −0.73, with z along the axis of Vzz. These counts move charge from anions to cations, so they compare only between sites with like neighbours, and to about 0.03 electron. A positive imbalance makes Vzz more positive, but uneven p orbitals, which aren't counted, often outweigh it.", "The remaining notes are on the crystal's structure and ground state.", "Its volume ends 6% smaller than in the measured structure from which it began. The calculation leaves out thermal and zero-point expansion.", "The magnetic order is undecided, since the lowest states are too close to rank with confidence.", "The electrons with a U may settle in several states, and this is the lowest that a search found in this cell."]}, "run_times": {"this_property": ["r²SCAN+U+rVV10 single point with electric field gradients (40 atoms, 120 k-points, spin-polarised): 1.9 min on 16 vCPUs (Intel Xeon).", "r²SCAN+U+rVV10 single point (40 atoms, 120 k-points, spin-polarised): 77 s on 16 vCPUs (Intel Xeon).", "Together these used 51 vCPU-minutes."]}}